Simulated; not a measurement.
{"series": "O K edges: added H atoms in amorphous InGaZnO₄", "what_changes": "the rate at which its melt was cooled, of whose effect the cells' later ageing undoes a part", "about": "These values are gathered from the members' own records, and the series may have further members that aren't given here. A pair of members is compared in the methods that have both. The methods disagree on it if two put it in opposite orders, each by more than any stated margin, and it's otherwise too close to tell if one is within that margin. Signs are counted likewise. A percentage is null where the mean size is within the margin. Agreement between methods doesn't show that they're right.", "quantities": [{"quantity": "the mean over a film of the change from the perfect film in the edge of a hydroxyl's O at charge +1, in eV", "methods_and_checks": ["Plane-wave PAW DFT in VASP 6.6.1, with the potentials In_d, Ga_d_GW, Zn, O and H, at 450 eV, in a periodic amorphous cell of about 72 metal atoms, made self-consistent at the one k-point (¼, ¼, ¼). Each run begins with a rough one in PBEsol, which in a charged cell gives a BRMIX warning, as it starts from neutral atoms. Every run is a single point at a structure that r²SCAN relaxed in our DFT code, in a cell that a learned potential had quenched. A defect's structure is a minimum from a search about one site. It needn't be the lowest there, nor its charge the stable one. The cell has one defect for about 100 O, and a uniform background cancels any charge. Its O are matched to the perfect film's by the least movement, which also names any vacant site, and a distance from the defect is from the nearest of that site and its H. The O K edge is the absorption of X-rays by one O's 1s electron, in the dipole approximation, as the mean of three polarisations. The cell is made self-consistent, without spin, with a whole 1s electron or half of one taken from that O and from the cell, in the meta-GGA r²SCAN or LAK. With that density held, the empty levels are found at four special k-points. A line's energy is its level, plus the cost in total energy of the whole hole in the same functional, plus one constant for each method, which puts crystalline ZnO's highest peak at 537.6 eV, the median of seven published spectra, which span 1.1 eV. Lines are Gaussians, 1 eV wide at half height, and there are no vibrations or excitations of a second electron. Everything is for 528 to 548 eV. The edge is where the cross-section first reaches 0.25 Mb, the mean energy is weighted by it, and a peak is a maximum that stands out by 3% of the highest. An initial-state shift is the depth of r²SCAN's 1s level with no hole, less the mean in the perfect cell. For that, the levels of the half of the atoms that lie furthest from the defect are aligned with the perfect cell's. The O is the hydroxyl's, or at a vacancy the one within 4 Å whose level the vacancy changes most, up or down. It's compared with the O at the same site of the perfect film. A film's spectrum would be the mean over all its O. The initial-state shifts aren't corrected for the charged defect's periodic images or background. In, Ga and Zn count as bonded to O within 2.65, 2.35 and 2.5 Å, and to H within 2.45, 2.2 and 2.25, and H to O within 1.3. At three sites in r²SCAN with a whole hole, a 3×3×3 mesh in place of the four k-points changed the cross-section by 1% on average, and moved the edge and peaks by at most 0.1 eV, though a faint peak can come or go. No larger cell was tried, and no second code has repeated a spectrum. Six measured peaks of crystalline β-Ga₂O₃, In₂O₃ and Mg(OH)₂ were compared with our nearest ones. On the scale that we had fixed beforehand, from the highest peaks of ZnO and MgO, r²SCAN's with a whole hole were 1.0 eV off on average, or 30% of the peaks' spacing, which misses our bar of 15%. That matched different peaks of MgO, so after seeing the spectra we set the scale here on ZnO alone. On it the miss is 0.5 eV (15%) with a whole hole in either functional, which is no fresh test. Half a hole does as well on the oxides, but gives no separate first peak in the hydroxide. The heights weren't checked, and we found no measured spectrum of a film like these or of a defect. Sites with no such form, which can be most of them, give no value. Two sites that lead to one form count once, and a quantity is over those that have it in all its methods. The methods share their atoms, so they can agree on a difference that is only the sample's scatter."], "members": [{"member": "cooled at 3 K/ps", "note": "Over 33 values, with a standard error of about 0.06. In 12, the form leaves a lasting rearrangement of the film. In 5, the form lies over another that a wider search found at its site.", "r²SCAN, whole hole": 1.75, "r²SCAN, half a hole": 1.89, "LAK, whole hole": 1.84}, {"member": "cooled at 10 K/ps", "note": "Over 66 values, with a standard error of about 0.05. In 13, the form lies over another that a wider search found at its site. In 21, the form leaves a lasting rearrangement of the film. In 1, the form relaxes to another structure in HSE06.", "r²SCAN, whole hole": 1.86, "r²SCAN, half a hole": 2.02, "LAK, whole hole": 1.94}, {"member": "cooled at 270 K/ps", "note": "Over 36 values, with a standard error of about 0.07. In 8, the form lies over another that a wider search found at its site. In 10, the form leaves a lasting rearrangement of the film.", "r²SCAN, whole hole": 1.88, "r²SCAN, half a hole": 2.06, "LAK, whole hole": 1.95}], "agreement": {"margin": 0.1, "all methods": {"on_each_member's_sign": {"agree": 3, "disagree": 0}, "on_each_pair's_order": {"agree": 1, "disagree": 0, "too_close_to_tell": 2}}, "r²SCAN, half a hole against r²SCAN, whole hole": {"on_each_member's_sign": {"agree": 3, "disagree": 0}, "on_each_pair's_order": {"agree": 2, "disagree": 0, "too_close_to_tell": 1}, "mean_difference": 0.16, "mean_absolute_difference_as_percent_of_the_mean_size": 8.7, "mean_absolute_difference_in_changes_between_members_as_percent_of_their_mean_size": null}, "LAK, whole hole against r²SCAN, whole hole": {"on_each_member's_sign": {"agree": 3, "disagree": 0}, "on_each_pair's_order": {"agree": 1, "disagree": 0, "too_close_to_tell": 2}, "mean_difference": 0.08, "mean_absolute_difference_as_percent_of_the_mean_size": 4.4, "mean_absolute_difference_in_changes_between_members_as_percent_of_their_mean_size": null}}}, {"quantity": "the mean over a film of the change from the perfect film in the mean energy of a hydroxyl's O at charge +1, in eV", "methods_and_checks": ["Plane-wave PAW DFT in VASP 6.6.1, with the potentials In_d, Ga_d_GW, Zn, O and H, at 450 eV, in a periodic amorphous cell of about 72 metal atoms, made self-consistent at the one k-point (¼, ¼, ¼). Each run begins with a rough one in PBEsol, which in a charged cell gives a BRMIX warning, as it starts from neutral atoms. Every run is a single point at a structure that r²SCAN relaxed in our DFT code, in a cell that a learned potential had quenched. A defect's structure is a minimum from a search about one site. It needn't be the lowest there, nor its charge the stable one. The cell has one defect for about 100 O, and a uniform background cancels any charge. Its O are matched to the perfect film's by the least movement, which also names any vacant site, and a distance from the defect is from the nearest of that site and its H. The O K edge is the absorption of X-rays by one O's 1s electron, in the dipole approximation, as the mean of three polarisations. The cell is made self-consistent, without spin, with a whole 1s electron or half of one taken from that O and from the cell, in the meta-GGA r²SCAN or LAK. With that density held, the empty levels are found at four special k-points. A line's energy is its level, plus the cost in total energy of the whole hole in the same functional, plus one constant for each method, which puts crystalline ZnO's highest peak at 537.6 eV, the median of seven published spectra, which span 1.1 eV. Lines are Gaussians, 1 eV wide at half height, and there are no vibrations or excitations of a second electron. Everything is for 528 to 548 eV. The edge is where the cross-section first reaches 0.25 Mb, the mean energy is weighted by it, and a peak is a maximum that stands out by 3% of the highest. An initial-state shift is the depth of r²SCAN's 1s level with no hole, less the mean in the perfect cell. For that, the levels of the half of the atoms that lie furthest from the defect are aligned with the perfect cell's. The O is the hydroxyl's, or at a vacancy the one within 4 Å whose level the vacancy changes most, up or down. It's compared with the O at the same site of the perfect film. A film's spectrum would be the mean over all its O. The initial-state shifts aren't corrected for the charged defect's periodic images or background. In, Ga and Zn count as bonded to O within 2.65, 2.35 and 2.5 Å, and to H within 2.45, 2.2 and 2.25, and H to O within 1.3. At three sites in r²SCAN with a whole hole, a 3×3×3 mesh in place of the four k-points changed the cross-section by 1% on average, and moved the edge and peaks by at most 0.1 eV, though a faint peak can come or go. No larger cell was tried, and no second code has repeated a spectrum. Six measured peaks of crystalline β-Ga₂O₃, In₂O₃ and Mg(OH)₂ were compared with our nearest ones. On the scale that we had fixed beforehand, from the highest peaks of ZnO and MgO, r²SCAN's with a whole hole were 1.0 eV off on average, or 30% of the peaks' spacing, which misses our bar of 15%. That matched different peaks of MgO, so after seeing the spectra we set the scale here on ZnO alone. On it the miss is 0.5 eV (15%) with a whole hole in either functional, which is no fresh test. Half a hole does as well on the oxides, but gives no separate first peak in the hydroxide. The heights weren't checked, and we found no measured spectrum of a film like these or of a defect. Sites with no such form, which can be most of them, give no value. Two sites that lead to one form count once, and a quantity is over those that have it in all its methods. The methods share their atoms, so they can agree on a difference that is only the sample's scatter."], "members": [{"member": "cooled at 3 K/ps", "note": "Over 33 values, with a standard error of about 0.04. In 12, the form leaves a lasting rearrangement of the film. In 5, the form lies over another that a wider search found at its site.", "r²SCAN, whole hole": 0.94, "r²SCAN, half a hole": 1.41, "LAK, whole hole": 0.98}, {"member": "cooled at 10 K/ps", "note": "Over 66 values, with a standard error of about 0.02. In 13, the form lies over another that a wider search found at its site. In 21, the form leaves a lasting rearrangement of the film. In 1, the form relaxes to another structure in HSE06.", "r²SCAN, whole hole": 0.87, "r²SCAN, half a hole": 1.33, "LAK, whole hole": 0.9}, {"member": "cooled at 270 K/ps", "note": "Over 36 values, with a standard error of about 0.05. In 8, the form lies over another that a wider search found at its site. In 10, the form leaves a lasting rearrangement of the film.", "r²SCAN, whole hole": 0.9, "r²SCAN, half a hole": 1.34, "LAK, whole hole": 0.91}], "agreement": {"margin": 0.07, "all methods": {"on_each_member's_sign": {"agree": 3, "disagree": 0}, "on_each_pair's_order": {"agree": 0, "disagree": 0, "too_close_to_tell": 3}}, "r²SCAN, half a hole against r²SCAN, whole hole": {"on_each_member's_sign": {"agree": 3, "disagree": 0}, "on_each_pair's_order": {"agree": 0, "disagree": 0, "too_close_to_tell": 3}, "mean_difference": 0.457, "mean_absolute_difference_as_percent_of_the_mean_size": 50.6, "mean_absolute_difference_in_changes_between_members_as_percent_of_their_mean_size": null}, "LAK, whole hole against r²SCAN, whole hole": {"on_each_member's_sign": {"agree": 3, "disagree": 0}, "on_each_pair's_order": {"agree": 0, "disagree": 0, "too_close_to_tell": 3}, "mean_difference": 0.0267, "mean_absolute_difference_as_percent_of_the_mean_size": 3.0, "mean_absolute_difference_in_changes_between_members_as_percent_of_their_mean_size": null}}}, {"quantity": "the mean over a film of the edge of a hydroxyl's O at charge +1, in eV", "methods_and_checks": ["Plane-wave PAW DFT in VASP 6.6.1, with the potentials In_d, Ga_d_GW, Zn, O and H, at 450 eV, in a periodic amorphous cell of about 72 metal atoms, made self-consistent at the one k-point (¼, ¼, ¼). Each run begins with a rough one in PBEsol, which in a charged cell gives a BRMIX warning, as it starts from neutral atoms. Every run is a single point at a structure that r²SCAN relaxed in our DFT code, in a cell that a learned potential had quenched. A defect's structure is a minimum from a search about one site. It needn't be the lowest there, nor its charge the stable one. The cell has one defect for about 100 O, and a uniform background cancels any charge. Its O are matched to the perfect film's by the least movement, which also names any vacant site, and a distance from the defect is from the nearest of that site and its H. The O K edge is the absorption of X-rays by one O's 1s electron, in the dipole approximation, as the mean of three polarisations. The cell is made self-consistent, without spin, with a whole 1s electron or half of one taken from that O and from the cell, in the meta-GGA r²SCAN or LAK. With that density held, the empty levels are found at four special k-points. A line's energy is its level, plus the cost in total energy of the whole hole in the same functional, plus one constant for each method, which puts crystalline ZnO's highest peak at 537.6 eV, the median of seven published spectra, which span 1.1 eV. Lines are Gaussians, 1 eV wide at half height, and there are no vibrations or excitations of a second electron. Everything is for 528 to 548 eV. The edge is where the cross-section first reaches 0.25 Mb, the mean energy is weighted by it, and a peak is a maximum that stands out by 3% of the highest. An initial-state shift is the depth of r²SCAN's 1s level with no hole, less the mean in the perfect cell. For that, the levels of the half of the atoms that lie furthest from the defect are aligned with the perfect cell's. The O is the hydroxyl's, or at a vacancy the one within 4 Å whose level the vacancy changes most, up or down. It's compared with the O at the same site of the perfect film. A film's spectrum would be the mean over all its O. The initial-state shifts aren't corrected for the charged defect's periodic images or background. In, Ga and Zn count as bonded to O within 2.65, 2.35 and 2.5 Å, and to H within 2.45, 2.2 and 2.25, and H to O within 1.3. At three sites in r²SCAN with a whole hole, a 3×3×3 mesh in place of the four k-points changed the cross-section by 1% on average, and moved the edge and peaks by at most 0.1 eV, though a faint peak can come or go. No larger cell was tried, and no second code has repeated a spectrum. Six measured peaks of crystalline β-Ga₂O₃, In₂O₃ and Mg(OH)₂ were compared with our nearest ones. On the scale that we had fixed beforehand, from the highest peaks of ZnO and MgO, r²SCAN's with a whole hole were 1.0 eV off on average, or 30% of the peaks' spacing, which misses our bar of 15%. That matched different peaks of MgO, so after seeing the spectra we set the scale here on ZnO alone. On it the miss is 0.5 eV (15%) with a whole hole in either functional, which is no fresh test. Half a hole does as well on the oxides, but gives no separate first peak in the hydroxide. The heights weren't checked, and we found no measured spectrum of a film like these or of a defect. Sites with no such form, which can be most of them, give no value. Two sites that lead to one form count once, and a quantity is over those that have it in all its methods. The methods share their atoms, so they can agree on a difference that is only the sample's scatter."], "members": [{"member": "cooled at 3 K/ps", "note": "Over 33 values, with a standard error of about 0.06. In 12, the form leaves a lasting rearrangement of the film. In 5, the form lies over another that a wider search found at its site.", "r²SCAN, whole hole": 533.49, "r²SCAN, half a hole": 533.56, "LAK, whole hole": 533.53}, {"member": "cooled at 10 K/ps", "note": "Over 66 values, with a standard error of about 0.05. In 13, the form lies over another that a wider search found at its site. In 21, the form leaves a lasting rearrangement of the film. In 1, the form relaxes to another structure in HSE06.", "r²SCAN, whole hole": 533.57, "r²SCAN, half a hole": 533.67, "LAK, whole hole": 533.59}, {"member": "cooled at 270 K/ps", "note": "Over 36 values, with a standard error of about 0.07. In 8, the form lies over another that a wider search found at its site. In 10, the form leaves a lasting rearrangement of the film.", "r²SCAN, whole hole": 533.52, "r²SCAN, half a hole": 533.62, "LAK, whole hole": 533.52}], "agreement": {"margin": 0.11, "all methods": {"on_each_member's_sign": {"agree": 3, "disagree": 0}, "on_each_pair's_order": {"agree": 0, "disagree": 0, "too_close_to_tell": 3}}, "r²SCAN, half a hole against r²SCAN, whole hole": {"on_each_member's_sign": {"agree": 3, "disagree": 0}, "on_each_pair's_order": {"agree": 0, "disagree": 0, "too_close_to_tell": 3}, "mean_difference": 0.09, "mean_absolute_difference_as_percent_of_the_mean_size": 0.0, "mean_absolute_difference_in_changes_between_members_as_percent_of_their_mean_size": null}, "LAK, whole hole against r²SCAN, whole hole": {"on_each_member's_sign": {"agree": 3, "disagree": 0}, "on_each_pair's_order": {"agree": 0, "disagree": 0, "too_close_to_tell": 3}, "mean_difference": 0.02, "mean_absolute_difference_as_percent_of_the_mean_size": 0.0, "mean_absolute_difference_in_changes_between_members_as_percent_of_their_mean_size": null}}}, {"quantity": "the mean over a film of the mean energy of a hydroxyl's O at charge +1, in eV", "methods_and_checks": ["Plane-wave PAW DFT in VASP 6.6.1, with the potentials In_d, Ga_d_GW, Zn, O and H, at 450 eV, in a periodic amorphous cell of about 72 metal atoms, made self-consistent at the one k-point (¼, ¼, ¼). Each run begins with a rough one in PBEsol, which in a charged cell gives a BRMIX warning, as it starts from neutral atoms. Every run is a single point at a structure that r²SCAN relaxed in our DFT code, in a cell that a learned potential had quenched. A defect's structure is a minimum from a search about one site. It needn't be the lowest there, nor its charge the stable one. The cell has one defect for about 100 O, and a uniform background cancels any charge. Its O are matched to the perfect film's by the least movement, which also names any vacant site, and a distance from the defect is from the nearest of that site and its H. The O K edge is the absorption of X-rays by one O's 1s electron, in the dipole approximation, as the mean of three polarisations. The cell is made self-consistent, without spin, with a whole 1s electron or half of one taken from that O and from the cell, in the meta-GGA r²SCAN or LAK. With that density held, the empty levels are found at four special k-points. A line's energy is its level, plus the cost in total energy of the whole hole in the same functional, plus one constant for each method, which puts crystalline ZnO's highest peak at 537.6 eV, the median of seven published spectra, which span 1.1 eV. Lines are Gaussians, 1 eV wide at half height, and there are no vibrations or excitations of a second electron. Everything is for 528 to 548 eV. The edge is where the cross-section first reaches 0.25 Mb, the mean energy is weighted by it, and a peak is a maximum that stands out by 3% of the highest. An initial-state shift is the depth of r²SCAN's 1s level with no hole, less the mean in the perfect cell. For that, the levels of the half of the atoms that lie furthest from the defect are aligned with the perfect cell's. The O is the hydroxyl's, or at a vacancy the one within 4 Å whose level the vacancy changes most, up or down. It's compared with the O at the same site of the perfect film. A film's spectrum would be the mean over all its O. The initial-state shifts aren't corrected for the charged defect's periodic images or background. In, Ga and Zn count as bonded to O within 2.65, 2.35 and 2.5 Å, and to H within 2.45, 2.2 and 2.25, and H to O within 1.3. At three sites in r²SCAN with a whole hole, a 3×3×3 mesh in place of the four k-points changed the cross-section by 1% on average, and moved the edge and peaks by at most 0.1 eV, though a faint peak can come or go. No larger cell was tried, and no second code has repeated a spectrum. Six measured peaks of crystalline β-Ga₂O₃, In₂O₃ and Mg(OH)₂ were compared with our nearest ones. On the scale that we had fixed beforehand, from the highest peaks of ZnO and MgO, r²SCAN's with a whole hole were 1.0 eV off on average, or 30% of the peaks' spacing, which misses our bar of 15%. That matched different peaks of MgO, so after seeing the spectra we set the scale here on ZnO alone. On it the miss is 0.5 eV (15%) with a whole hole in either functional, which is no fresh test. Half a hole does as well on the oxides, but gives no separate first peak in the hydroxide. The heights weren't checked, and we found no measured spectrum of a film like these or of a defect. Sites with no such form, which can be most of them, give no value. Two sites that lead to one form count once, and a quantity is over those that have it in all its methods. The methods share their atoms, so they can agree on a difference that is only the sample's scatter."], "members": [{"member": "cooled at 3 K/ps", "note": "Over 33 values, with a standard error of about 0.05. In 12, the form leaves a lasting rearrangement of the film. In 5, the form lies over another that a wider search found at its site.", "r²SCAN, whole hole": 539.41, "r²SCAN, half a hole": 540.12, "LAK, whole hole": 539.41}, {"member": "cooled at 10 K/ps", "note": "Over 66 values, with a standard error of about 0.03. In 13, the form lies over another that a wider search found at its site. In 21, the form leaves a lasting rearrangement of the film. In 1, the form relaxes to another structure in HSE06.", "r²SCAN, whole hole": 539.43, "r²SCAN, half a hole": 540.14, "LAK, whole hole": 539.41}, {"member": "cooled at 270 K/ps", "note": "Over 36 values, with a standard error of about 0.05. In 8, the form lies over another that a wider search found at its site. In 10, the form leaves a lasting rearrangement of the film.", "r²SCAN, whole hole": 539.41, "r²SCAN, half a hole": 540.1, "LAK, whole hole": 539.38}], "agreement": {"margin": 0.07, "all methods": {"on_each_member's_sign": {"agree": 3, "disagree": 0}, "on_each_pair's_order": {"agree": 0, "disagree": 0, "too_close_to_tell": 3}}, "r²SCAN, half a hole against r²SCAN, whole hole": {"on_each_member's_sign": {"agree": 3, "disagree": 0}, "on_each_pair's_order": {"agree": 0, "disagree": 0, "too_close_to_tell": 3}, "mean_difference": 0.703, "mean_absolute_difference_as_percent_of_the_mean_size": 0.1, "mean_absolute_difference_in_changes_between_members_as_percent_of_their_mean_size": null}, "LAK, whole hole against r²SCAN, whole hole": {"on_each_member's_sign": {"agree": 3, "disagree": 0}, "on_each_pair's_order": {"agree": 0, "disagree": 0, "too_close_to_tell": 3}, "mean_difference": -0.0167, "mean_absolute_difference_as_percent_of_the_mean_size": 0.0, "mean_absolute_difference_in_changes_between_members_as_percent_of_their_mean_size": null}}}]}